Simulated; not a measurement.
{"formula": "La4MgMo2O12", "space_group": "P-1", "property": "altermagnetism and spin splitting", "method": {"name": "r²SCAN+U (U = 2.7 eV on Mo)", "program": "dft", "known_error": "Its classing of a given order agreed with a second analysis for all 137 antiferromagnets in our tests, so it is as sure as the calculated order and structure."}, "notes": ["In the calculated order, spins are parallel out to 5.53 Å, and opposed in all of the Mo1–Mo1 pairs at 5.61 Å and in all of the Mo2–Mo2 pairs at 5.61 Å. An element's sites are numbered as they come in the structure. The real crystal's pattern can be another.", "The remaining notes are on the crystal's structure and ground state.", "The gap in r²SCAN+U may be too narrow, but a U on Mo or W can also open a gap in a crystal that is really a metal.", "r²SCAN+U can choose the wrong magnetic order, or give one to a crystal that really has none.", "A U can give moments to a compound with one d electron that really has none, as it does the metal SrVO₃, and VO₂, whose ions really pair."], "structure": {"cell": {"a": 5.608, "b": 5.841, "c": 7.922, "alpha": 91.18, "beta": 91.96, "gamma": 90.88}, "sites": [["La", "2i", 0.0351, 0.5611, 0.2553], ["La", "2i", 0.4932, 0.0668, 0.263], ["Mg", "1a", 0, 0, 0], ["Mo", "1b", 0, 0, 0.5], ["Mo", "1e", 0.5, 0.5, 0], ["O", "2i", 0.0932, 0.0316, 0.7499], ["O", "2i", 0.1627, 0.277, 0.455], ["O", "2i", 0.215, 0.297, 0.0561], ["O", "2i", 0.294, 0.8288, 0.4511], ["O", "2i", 0.3021, 0.7843, 0.0582], ["O", "2i", 0.3904, 0.5226, 0.7755]], "relaxed_in": "r²SCAN+U (U = 2.7 eV on Mo)", "starting_structure": "a calculated one from the Materials Project"}, "values": {"is_altermagnet": false, "largest_spin_moment_within_a_sphere_μB": 0.5}, "ground_state": {"method": "r²SCAN+U", "program": "dft", "energy_above_hull_meV_per_atom": 46, "magnetic_order": "antiferromagnetic"}, "notes_on_the_results": {"notes": ["It isn't an altermagnet, since a translation takes one spin's atoms to the other's, which makes the two spins' bands the same at every k-point. None of the orders that were searched is one."]}}